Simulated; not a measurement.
{"formula": "NiIr", "space_group": "R-3m", "property": "orbital make-up of the electronic states", "method": {"name": "r²SCAN, with Löwdin's projections of the states", "program": "our DFT code", "known_error": "In our tests on 61 crystals, our DFT code and VASP agreed within 0.05 eV on a centre and 1 point on a share nine times in ten, but another choice of orbitals often changes a share by 10 to 60% of itself, and typically moves a centre by 0.1 eV, or by 0.3 for an early metal's d and 0.7 for a metal's p."}, "notes": ["Our DFT code projects the states on free atoms' orbitals, made orthogonal by Löwdin's method, and our own script averages over energy, so counts and shares are approximate.", "A shell's centre is the mean energy of the middle 80% of its filled states, over all its element's atoms, and its marks are the means around their 10% and 90% points. Its count includes its share of the bonds, so a formally empty shell has one too.", "Energies are from the Fermi level, and states are counted down to −12 eV. A shell may have gaps between its marks, so its centre is a mean and needn't be a level. Weight in a distant band can pull a mark far out, and the centre too.", "Densities of states are of both spins, and are converged to about 5%, except beside narrow peaks and in dips. Those at the Fermi level are averaged over about 0.1 eV, so beside a steep edge they take in its tail.", "The rest of the states lies in shells that aren't named, such as most elements' outer s, or in no orbital, as between the atoms. Most metals' empty p shells aren't projected on, so their neighbours' counts and shares take in part of that weight.", "These states are calculated without spin–orbit coupling, which would split Ir 5d.", "The remaining notes are on the crystal's structure and ground state.", "r²SCAN can give a metal moments that are too large, or that the real one lacks, and can choose the wrong order."], "caution": "The crystal's structure or ground state is in some doubt; see the notes after the results.", "structure": {"cell": {"a": 2.651, "c": 12.544}, "sites": [["Ni", "3a", 0, 0, 0], ["Ir", "3b", 0, 0, 0.5]], "relaxed_in": "r²SCAN", "starting_structure": "a calculated one from the Materials Project"}, "values": {"filled_shells": {"Ni 3d": {"electrons_per_atom": 8.7, "centre_eV": -2.26, "lower_mark_eV": -4.4, "upper_mark_eV": -0.7}, "Ir 5d": {"electrons_per_atom": 7.9, "centre_eV": -3.69, "lower_mark_eV": -6.4, "upper_mark_eV": -0.7}}, "states_at_the_fermi_level_per_eV_per_atom": 1.08, "mean_states_per_eV_per_atom_in_ranges_from_the_fermi_level": {"−1.5 to 0 eV": 1.46, "−0.3 to 0 eV": 1.09, "0 to 0.3 eV": 1.16, "0 to 1.5 eV": 0.77}, "shares_at_the_fermi_level_percent": {"Ni 3d": 49, "Ir 5d": 46, "the rest": 5}, "states_at_the_fermi_level_per_eV_per_atom_of_its_element": {"Ni 3d": 1.07, "Ir 5d": 0.99}}, "ground_state": {"method": "r²SCAN", "program": "our DFT code", "energy_above_hull_meV_per_atom": 42, "magnetic_order": "ferromagnetic", "kind_of_order_is_decided_in_this_method": false}, "notes_on_the_results": {"notes": ["Within 1.5 eV of the Fermi level the density of states, per eV and atom and averaged over about 0.1 eV, is highest (2.04) at the lower end of that range. Within 1.5 eV of the Fermi level it is lowest (0.34) at +1.45 eV.", "The remaining notes are on the crystal's structure and ground state.", "The crystal lies 42 meV per atom above another structure of this formula, one from Alexandria in space group I4_1/amd.", "The magnetic order is undecided, since the lowest states are too close to rank with confidence."]}, "run_times": {"this_property": ["Our DFT code, r²SCAN single point with density of states (2 atoms, 16×16×16 k-mesh, 29×29×29 k-mesh for the density of states, spin-polarised): 19 s on 16 vCPUs (AMD EPYC)."]}}